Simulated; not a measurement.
{"material": "amorphous SiO₂/largely crystalline HfO₂ with an oxide layer of 75% W and 25% Sr", "family": "dipole layers between amorphous silica and largely crystalline hafnia", "design": {"dopant": "W", "codopant": "Sr", "share": 25}, "added_cations_1e14_per_cm2": {"Sr": 1.81, "W": 5.44}, "method": "Learned potentials made this structure. NEP89 quenched the two films, and PET-MAD relaxed them, and then, with every mass set to 25 u, melted the middle of the stack at 5000 K, held it at 3200 K for 4.5 ps, cooled it to 1400 K in 9 ps and then to 100 K, and relaxed it. r²SCAN at 500 eV (PAW, Γ point, dipole correction) then relaxed it for up to 12 steps, towards 0.12 eV/Å. Atoms tagged 0 stayed where the potentials put them, and those tagged 2 moved as one body. The undoped stacks' and crystalline oxides' values were calculated beforehand in the DFT code, with the same PAW files. A threshold shift is the vacuum step of a blank, which is the same stack with a layer of HfO₂, less this stack's.", "check_against_measurements": "This method missed its check: for six elements, differences between mean shifts were 0.32 V off, where 0.25 was allowed and predicting no change gives 0.44. That supports a large change's direction, and not its size. The other quantities are unchecked. Measured with Sr alone, in other stacks: the most negative of five caps of unknown dose (Kirsch et al., Applied Physics Letters, 2008), whose shifts were 0.25 to 0.6 V in size (Sivasubramani et al., VLSI Symposium 2007). No measured shift was compared for W.", "limits": "There is no silicon channel, gate metal or fixed charge, and the layer was put at the interface by hand. The potentials have no explicit long-range electrostatics. PET-MAD's energies favour large dipoles more than r²SCAN's do, so it probably exaggerates differences between layers. The slab's free faces can set its gap. The melt's height is fixed by an assumed volume for each oxide, which the added thickness mostly repeats.", "note": "This is one small glass. Its step scatters from glass to glass by 0.6 to 1.2 V, depending on the layer, so only the mean of many is a prediction. A state's shares are as the DFT code divides it among the atoms, and another division would give other shares.", "zero_of_the_shifts": "The blank only adds HfO₂ to HfO₂, which should shift nothing, yet its vacuum step lies 0.26 ± 0.05 V from that of the stack with no layer, for an unknown cause. So the zero of these shifts is unsure by about that much, and those from the blank were mostly more negative than the measured ones.", "threshold_shift_of_all_cells_V": {"mean": -0.501, "standard_error": 0.077, "cells": 128, "mean_from_the_stack_with_no_layer": -0.236}, "r2SCAN": {"vacuum_step_hafnia_less_silica_eV": -1.341, "slab_gap_eV": 2.846, "highest_filled_state_shares": {"O": 0.94, "Si": 0.05, "Hf": 0.0, "W": 0.01, "Sr": 0.0}, "lowest_empty_state_shares": {"O": 0.37, "Si": 0.0, "Hf": 0.03, "W": 0.6, "Sr": 0.01}, "threshold_shift_V": 0.365, "largest_force_left_eV_per_angstrom": 0.837, "dopants": {"Sr": {"effective_coordination_number": 5.04, "oxygen_bond_angstrom": 2.527, "share_of_its_oxygens_on_Si": 0.33, "share_of_its_oxygens_on_Hf": 0.25}, "W": {"effective_coordination_number": 4.39, "oxygen_bond_angstrom": 1.837, "share_of_its_oxygens_on_Si": 0.12, "share_of_its_oxygens_on_Hf": 0.5}}, "Si_O_Si_bridges": 46, "oxygens_on_one_Si": 4, "O_O_bonds": 0}, "structure_from_the_learned_potentials": {"cell_angstrom": [10.5, 10.5, 30.0], "elements": "O O O O O O Si O Si Si Si O O O O O Si Si Si O O O O O O Si Si Si O O O Si O O O O Si O O O O Si O O O O Si Si O O Si Si O O Si O O O O O Si Si Si Si O O O Si O O O Si O O Hf O O Hf O Hf O O O Hf O Hf O O O O Hf O Hf Hf Hf Hf O O O O O O Hf O O O Hf O Hf O O O O Hf O O Hf Hf O O O Hf O O Hf O Hf O O O Hf Hf O O O Hf Hf O O O O Hf O O O W O W O O O O W O Sr O O O O O W O O O O W Sr O O O O W", "tags": "1011100110110100010100100110001000010111100100001000111100111110010101012111221222212211122121112112112221111211222212122112211221112212211122211111111111111111111111111111", "positions_angstrom": [[7.664, 2.604, 9.73], [5.072, 6.774, 6.365], [5.912, 5.637, 9.501], [8.248, 4.239, 11.677], [0.371, 8.574, 11.922], [7.881, 7.636, 6.028], [1.552, 8.604, 6.371], [6.266, 7.704, 11.019], [4.296, 5.537, 9.566], [4.148, 9.952, 6.203], [8.176, 0.251, 11.496], [3.72, 6.922, 10.17], [2.979, 3.093, 6.273], [3.63, 0.523, 10.242], [3.766, 5.393, 8.095], [9.77, 1.144, 8.46], [4.413, 2.364, 6.504], [6.383, 8.821, 12.218], [8.202, 1.289, 8.864], [3.779, 4.305, 10.477], [1.189, 4.68, 7.854], [5.832, 3.13, 6.196], [1.674, 0.382, 12.351], [2.469, 7.542, 7.235], [9.342, 5.638, 5.307], [0.733, 7.087, 11.35], [4.133, 10.292, 11.609], [9.357, 4.074, 5.754], [6.7, 7.83, 8.22], [0.802, 9.751, 7.234], [0.913, 6.787, 9.774], [0.252, 5.694, 8.715], [4.373, 0.968, 5.656], [9.897, 6.681, 7.715], [2.63, 5.498, 5.772], [8.266, 6.521, 10.061], [3.447, 0.871, 8.657], [7.511, 1.608, 12.101], [0.79, 9.946, 9.867], [5.838, 3.542, 11.769], [10.028, 6.147, 11.951], [7.42, 2.819, 6.476], [1.883, 1.278, 8.474], [0.896, 2.778, 13.15], [0.444, 3.66, 5.666], [4.423, 2.023, 8.092], [1.805, 4.212, 6.398], [0.62, 0.262, 8.474], [5.716, 10.105, 11.423], [3.784, 10.035, 7.796], [9.432, 7.019, 6.175], [6.34, 7.835, 6.642], [5.698, 8.537, 13.598], [9.955, 4.692, 9.708], [6.78, 7.007, 9.657], [2.043, 6.698, 12.224], [8.34, 2.939, 5.068], [7.462, 1.465, 7.409], [7.928, 9.369, 12.297], [3.542, 8.76, 11.913], [4.423, 4.286, 11.98], [9.051, 5.356, 10.876], [3.572, 7.127, 11.773], [3.541, 6.37, 6.82], [8.438, 3.956, 7.152], [7.891, 0.06, 9.874], [2.795, 9.296, 5.498], [7.283, 2.988, 11.286], [5.598, 9.187, 6.078], [9.752, 0.531, 11.671], [0.24, 7.899, 5.631], [0.556, 10.139, 11.456], [7.844, 3.03, 22.914], [1.45, 1.481, 21.278], [10.466, 8.246, 19.319], [1.531, 5.624, 18.686], [7.843, 10.031, 22.915], [4.005, 1.276, 23.411], [2.167, 6.696, 15.767], [1.34, 6.525, 24.506], [7.887, 1.278, 24.871], [10.372, 6.527, 23.112], [10.371, 3.027, 23.114], [3.013, 3.014, 20.817], [2.634, 4.776, 24.882], [1.34, 3.025, 24.507], [8.733, 8.346, 21.132], [3.868, 1.559, 17.481], [6.133, 9.664, 20.0], [7.887, 4.778, 24.869], [6.594, 3.025, 24.501], [1.311, 4.389, 20.981], [9.257, 4.776, 23.399], [7.61, 3.178, 20.656], [0.104, 2.81, 20.786], [4.73, 8.296, 19.505], [0.194, 1.276, 24.927], [6.611, 1.455, 20.809], [6.536, 4.827, 20.78], [5.448, 1.275, 24.932], [3.92, 1.206, 21.239], [9.481, 3.177, 19.168], [1.34, 10.025, 24.507], [0.193, 4.777, 24.928], [2.594, 6.529, 22.925], [1.165, 7.833, 20.868], [2.301, 6.186, 20.814], [9.081, 4.571, 21.325], [2.232, 10.064, 20.831], [10.37, 10.025, 23.116], [2.514, 1.67, 15.118], [3.797, 4.798, 21.37], [5.118, 10.026, 23.119], [6.594, 6.524, 24.5], [2.635, 1.279, 24.884], [5.447, 8.274, 24.932], [10.431, 4.622, 17.961], [9.257, 1.276, 23.399], [3.617, 10.079, 19.297], [2.592, 3.03, 22.924], [7.845, 6.529, 22.914], [7.931, 6.404, 20.699], [4.105, 7.989, 17.466], [2.635, 8.278, 24.881], [4.007, 8.275, 23.41], [1.823, 2.614, 19.078], [5.077, 1.076, 19.409], [5.447, 4.775, 24.932], [7.886, 8.277, 24.869], [3.722, 8.342, 21.266], [7.918, 10.227, 20.629], [5.356, 5.023, 18.911], [0.193, 8.274, 24.929], [5.118, 3.025, 23.119], [9.919, 6.078, 16.64], [6.594, 10.024, 24.501], [9.258, 8.275, 23.399], [9.316, 6.352, 19.263], [9.09, 1.439, 21.244], [7.942, 6.196, 14.773], [5.119, 6.525, 23.118], [4.005, 4.775, 23.411], [2.592, 10.032, 22.925], [4.548, 3.112, 19.5], [6.935, 9.933, 15.968], [7.561, 2.45, 17.211], [3.5, 3.387, 12.966], [2.366, 1.929, 13.362], [6.783, 1.044, 18.231], [7.891, 7.79, 17.049], [3.825, 5.167, 17.424], [8.749, 9.582, 18.711], [8.446, 9.768, 16.818], [1.451, 7.987, 18.051], [4.73, 10.071, 15.114], [6.898, 3.486, 18.702], [8.573, 4.058, 16.844], [1.2, 0.592, 17.272], [3.784, 6.463, 19.482], [1.075, 3.484, 16.74], [2.114, 2.021, 17.318], [6.414, 5.515, 17.205], [6.331, 6.948, 19.555], [3.985, 0.71, 12.948], [9.689, 9.164, 15.751], [2.77, 6.691, 17.412], [0.06, 7.104, 14.513], [8.866, 1.15, 16.765], [4.454, 5.878, 12.445], [6.43, 2.472, 15.946], [0.521, 10.05, 19.883], [7.997, 6.081, 16.49]]}, "structure_after_r2SCAN": {"cell_angstrom": [10.5, 10.5, 30.0], "elements": "O O O O O O Si O Si Si Si O O O O O Si Si Si O O O O O O Si Si Si O O O Si O O O O Si O O O O Si O O O O Si Si O O Si Si O O Si O O O O O Si Si Si Si O O O Si O O O Si O O Hf O O Hf O Hf O O O Hf O Hf O O O O Hf O Hf Hf Hf Hf O O O O O O Hf O O O Hf O Hf O O O O Hf O O Hf Hf O O O Hf O O Hf O Hf O O O Hf Hf O O O Hf Hf O O O O Hf O O O W O W O O O O W O Sr O O O O O W O O O O W Sr O O O O W", "tags": "1011100110110100010100100110001000010111100100001000111100111110010101012111221222212211122121112112112221111211222212122112211221112212211122211111111111111111111111111111", "positions_angstrom": [[7.662, 2.586, 9.738], [5.072, 6.774, 6.365], [5.953, 5.563, 9.433], [8.311, 4.175, 11.685], [0.39, 8.539, 11.884], [7.881, 7.636, 6.028], [1.552, 8.604, 6.371], [6.28, 7.605, 10.957], [4.339, 5.48, 9.552], [4.148, 9.952, 6.203], [8.195, 0.203, 11.477], [3.762, 6.854, 10.171], [2.979, 3.093, 6.273], [3.63, 0.526, 10.223], [3.766, 5.393, 8.095], [9.77, 1.144, 8.46], [4.413, 2.364, 6.504], [6.386, 8.741, 12.116], [8.202, 1.289, 8.864], [3.836, 4.245, 10.463], [1.189, 4.68, 7.854], [5.832, 3.13, 6.196], [1.727, 0.342, 12.263], [2.469, 7.542, 7.235], [9.342, 5.638, 5.307], [0.753, 7.065, 11.336], [4.162, 10.226, 11.535], [9.357, 4.074, 5.754], [6.7, 7.83, 8.22], [0.802, 9.751, 7.234], [0.935, 6.769, 9.763], [0.252, 5.694, 8.715], [4.373, 0.968, 5.656], [9.897, 6.681, 7.715], [2.63, 5.498, 5.772], [8.297, 6.46, 10.043], [3.447, 0.871, 8.657], [7.518, 1.551, 12.094], [0.785, 9.922, 9.842], [5.884, 3.526, 11.79], [10.074, 6.084, 11.932], [7.42, 2.819, 6.476], [1.883, 1.278, 8.474], [0.956, 2.681, 13.227], [0.444, 3.66, 5.666], [4.423, 2.023, 8.092], [1.805, 4.212, 6.398], [0.62, 0.262, 8.474], [5.729, 10.007, 11.283], [3.784, 10.035, 7.796], [9.432, 7.019, 6.175], [6.34, 7.835, 6.642], [5.633, 8.412, 13.441], [9.988, 4.655, 9.695], [6.814, 6.934, 9.606], [2.065, 6.649, 12.214], [8.34, 2.939, 5.068], [7.462, 1.465, 7.409], [7.916, 9.31, 12.236], [3.507, 8.724, 11.819], [4.455, 4.241, 11.978], [9.08, 5.301, 10.865], [3.608, 7.091, 11.764], [3.541, 6.37, 6.82], [8.438, 3.956, 7.152], [7.922, 0.04, 9.854], [2.795, 9.296, 5.498], [7.31, 2.949, 11.306], [5.598, 9.187, 6.078], [9.768, 0.482, 11.689], [0.24, 7.899, 5.631], [0.564, 10.093, 11.428], [8.157, 2.016, 22.625], [1.735, 0.467, 21.049], [10.752, 7.368, 19.03], [1.684, 4.652, 18.536], [8.156, 9.017, 22.626], [4.318, 0.262, 23.122], [2.495, 5.509, 15.541], [1.653, 5.512, 24.217], [8.201, 0.264, 24.582], [10.685, 5.514, 22.823], [10.684, 2.013, 22.825], [3.286, 1.978, 20.569], [2.948, 3.762, 24.593], [1.653, 2.011, 24.218], [9.066, 7.339, 20.836], [3.979, 0.693, 17.17], [6.428, 8.713, 19.552], [8.2, 3.764, 24.58], [6.908, 2.011, 24.212], [1.585, 3.353, 20.837], [9.57, 3.763, 23.11], [7.945, 2.174, 20.316], [0.407, 1.782, 20.451], [4.998, 7.322, 19.222], [0.507, 0.262, 24.638], [6.955, 0.447, 20.292], [6.843, 3.779, 20.502], [5.761, 0.261, 24.643], [4.213, 0.17, 20.946], [9.68, 2.288, 18.896], [1.654, 9.011, 24.218], [0.506, 3.763, 24.639], [2.907, 5.515, 22.636], [1.431, 6.862, 20.556], [2.48, 5.15, 20.558], [9.376, 3.606, 21.041], [2.594, 9.097, 20.548], [10.683, 9.012, 22.827], [2.675, 1.363, 14.997], [4.104, 3.794, 21.029], [5.431, 9.012, 22.83], [6.907, 5.511, 24.211], [2.948, 0.265, 24.594], [5.76, 7.261, 24.643], [10.493, 3.853, 17.742], [9.571, 0.262, 23.11], [3.89, 9.098, 18.944], [2.906, 2.017, 22.635], [8.158, 5.516, 22.625], [8.193, 5.41, 20.463], [4.368, 6.859, 17.244], [2.948, 7.264, 24.592], [4.32, 7.262, 23.12], [2.005, 1.669, 18.888], [5.328, 0.084, 18.985], [5.76, 3.762, 24.643], [8.2, 7.263, 24.58], [4.043, 7.436, 20.993], [8.179, 9.221, 20.342], [5.483, 4.026, 18.842], [0.506, 7.261, 24.64], [5.431, 2.012, 22.83], [9.967, 5.288, 16.33], [6.908, 9.011, 24.212], [9.571, 7.262, 23.11], [9.461, 5.407, 18.912], [9.387, 0.435, 20.943], [7.697, 5.358, 14.647], [5.432, 5.511, 22.828], [4.318, 3.762, 23.122], [2.906, 9.018, 22.636], [4.793, 2.078, 19.243], [7.45, 9.159, 15.309], [7.732, 1.61, 16.819], [3.525, 3.31, 12.924], [2.439, 1.813, 13.291], [6.643, 0.086, 17.449], [7.988, 7.073, 16.842], [3.975, 4.031, 17.326], [9.015, 8.799, 18.492], [8.666, 8.882, 16.52], [1.653, 6.948, 17.691], [5.231, 10.218, 14.974], [7.076, 2.425, 18.386], [8.658, 3.272, 16.579], [1.312, -0.159, 16.882], [3.966, 5.511, 19.264], [1.154, 2.713, 16.593], [2.243, 1.25, 17.05], [6.583, 4.715, 17.229], [6.527, 5.992, 19.523], [4.08, 0.677, 12.842], [10.092, 8.339, 15.68], [3.015, 5.626, 17.212], [0.559, 6.337, 14.475], [9.056, 0.349, 16.62], [4.458, 5.827, 12.447], [6.755, 1.751, 15.389], [0.942, 9.113, 19.477], [8.047, 5.294, 16.313]]}, "run_times": ["melt and quench of 2 cells with the learned potential PET-MAD, 64 runs (172 atoms): 2,326 to 5,954 s each on 4 vCPUs (AMD EPYC, Intel Xeon).", "r²SCAN relaxation, 128 runs (172 atoms): 147 to 1,812 s each on 16 vCPUs (AMD EPYC, Intel Xeon).", "HSE06 single point, 4 runs (172 atoms): 486 to 867 s each on 16 vCPUs (AMD EPYC, Intel Xeon)."]}